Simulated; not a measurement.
{"formula": "LiZrNiGa", "space_group": "F-43m", "property": "phonon spectrum", "method": {"name": "harmonic phonons by finite displacements in r²SCAN", "program": "The DFT code for the forces and phonopy 4.13 for the interpolation, with our own scripts for the force constants and sums", "known_error": "In our tests of r²SCAN on insulators without moments, the highest optical frequency at Γ, without any longitudinal shift, was typically 1.3% from the measured one (91 crystals) and the entropy at 298 K 1.2% (62), with nine in ten within about 6 and 4%, but one soft polar mode was 30% too low."}, "notes": ["The force constants are from frozen waves at 8 distinct wavevectors, on a superlattice that is at least 17 Å across.", "The LO–TO splitting is from Born charges and ε∞ found by perturbation theory with r²SCAN.", "The optical frequencies at Γ are without the shift of the longitudinal modes.", "The sums over the modes are given whether or not the crystal survives to each temperature, and leave out anharmonicity and thermal expansion.", "An instability between the calculated wavevectors could be missed, as could a weak one to a uniform strain.", "The Debye temperature is that of a Debye spectrum with the same mean frequency, and can lie far from the usual one, which rests on the sound waves.", "The dispersion's lines are in the reciprocal axes of the conventional cell, and run from Γ up to the wave that doubles the primitive cell. A point with * is interpolated, which is least sure for the lowest branches, and can make a real mode imaginary. At ζ = 0 the longitudinal modes have their shift for that direction.", "The remaining notes are on the crystal's structure and ground state.", "In an intermetallic compound, boride, carbide or silicide of a transition metal, the gap in r²SCAN can be too wide as well as too narrow."], "structure": {"cell": {"a": 6.077}, "sites": [["Li", "4a", 0, 0, 0], ["Zr", "4c", 0.25, 0.25, 0.25], ["Ni", "4b", 0.5, 0.5, 0.5], ["Ga", "4d", 0.75, 0.75, 0.75]], "relaxed_in": "r²SCAN", "starting_structure": "a calculated one from the Alexandria database"}, "values": {"has_imaginary_modes": false, "highest_frequency_cm-1": 450, "optical_frequencies_at_gamma_cm-1": [184, 184, 184, 215, 215, 215, 438, 438, 438], "highest_longitudinal_frequency_at_gamma_cm-1": 444, "frequencies_at_zone_boundary_cm-1": {"L": [128, 128, 148, 148, 171, 180, 205, 210, 210, 438, 438, 446], "X": [138, 138, 144, 155, 155, 190, 190, 207, 221, 432, 445, 445]}, "dispersion_cm-1": {"(ζ, 0, 0)": {"ζ = 0": [0, 0, 0, 184, 184, 190, 215, 215, 245, 438, 438, 444], "ζ = 1/4*": [50, 50, 74, 177, 177, 186, 216, 216, 245, 439, 439, 441], "ζ = 1/2": [94, 94, 136, 164, 164, 173, 212, 212, 241, 436, 442, 442], "ζ = 3/4*": [127, 127, 153, 155, 155, 183, 200, 200, 233, 433, 444, 444], "ζ = 1": [138, 138, 144, 155, 155, 190, 190, 207, 221, 432, 445, 445]}, "(ζ, ζ, 0)": {"ζ = 0": [0, 0, 0, 184, 184, 190, 215, 215, 245, 438, 438, 444], "ζ = 1/4*": [57, 71, 108, 167, 182, 183, 210, 215, 241, 438, 439, 444], "ζ = 1/2": [104, 123, 143, 173, 174, 183, 199, 204, 215, 435, 438, 449], "ζ = 3/4*": [132, 135, 145, 159, 169, 187, 192, 202, 213, 431, 443, 449], "ζ = 1": [138, 138, 144, 155, 155, 190, 190, 207, 221, 432, 445, 445]}, "(ζ, ζ, ζ)": {"ζ = 0": [0, 0, 0, 184, 184, 190, 215, 215, 245, 438, 438, 444], "ζ = 1/8*": [39, 39, 71, 182, 182, 184, 214, 214, 244, 438, 438, 444], "ζ = 1/4": [76, 76, 130, 173, 175, 175, 213, 213, 235, 438, 438, 444], "ζ = 3/8*": [108, 108, 161, 161, 167, 169, 211, 211, 216, 438, 438, 445], "ζ = 1/2": [128, 128, 148, 148, 171, 180, 205, 210, 210, 438, 438, 446]}}, "density_of_states": {"bin_width_cm-1": 25, "percent_of_modes": [0, 0, 1, 2, 6, 14, 16, 15, 18, 3, 0, 0, 0, 0, 0, 0, 0, 25, 0]}, "mean_frequency_cm-1": 236, "mean_frequency_by_element_cm-1": {"Li": 421, "Zr": 177, "Ni": 180, "Ga": 166}, "debye_temperature_of_the_mean_frequency_K": 453, "widest_gap_cm-1": 184, "branch_groups": [{"branches": 9, "range_cm-1": [0, 245], "kinetic_energy_percent": {"Ni": 33, "Ga": 33, "Zr": 32}}, {"branches": 3, "range_cm-1": [429, 450], "kinetic_energy_percent": {"Li": 93}}], "zero_point_energy_meV_per_atom": 43.9, "vibrational_free_energy_meV_per_atom": {"50 K": 44, "100 K": 42, "200 K": 28, "298 K": 6, "600 K": -105, "1000 K": -309}, "vibrational_entropy_J_per_K_mol_atoms": {"50 K": 1.4, "100 K": 7.0, "200 K": 18.0, "298 K": 26.3, "600 K": 42.6, "1000 K": 55.1}, "isochoric_heat_capacity_J_per_K_mol_atoms": {"50 K": 4.1, "100 K": 12.2, "200 K": 19.4, "298 K": 22.0, "600 K": 24.1, "1000 K": 24.6}, "isochoric_specific_heat_at_298_K_J_per_g_K": 0.388, "mean_on_site_force_constant_N_per_m": {"Li": 75, "Zr": 199, "Ni": 118, "Ga": 122}, "rms_displacement_along_one_axis_at_298_K_Å": {"Li": 0.103, "Zr": 0.064, "Ni": 0.073, "Ga": 0.071}, "rms_displacement_along_one_axis_at_0_K_Å": {"Li": 0.079, "Zr": 0.035, "Ni": 0.041, "Ga": 0.04}}, "ground_state": {"method": "r²SCAN", "program": "dft", "energy_above_hull_meV_per_atom": 0, "magnetic_order": "none"}, "notes_on_the_results": {"notes": ["The zone's boundary is listed only where a wave doubles the cell. The softest mode there has 52% of its kinetic energy on Zr and 45% on Ni, and moves the atoms mostly across the wavevector. Ni moves furthest."]}, "run_times": {"this_property": ["r²SCAN single point, 11 runs: from 6 s (4 atoms, 8×8×8 k-mesh) to 25 s (8 atoms, 256 k-points) on 4 vCPUs (Intel Xeon), summing to 3.6 min.", "r²SCAN single point, 20 runs (16 atoms, 128 k-points): 9 to 63 s each on 16 vCPUs, summing to 7.0 min.", "r²SCAN DFPT permittivity and Born charges with their ground state (4 atoms, 7×7×7 k-mesh, further k-points of its own for the field's response): 17 s on 4 vCPUs (Intel Xeon).", "phonopy, phonon spectrum and thermal properties from given force constants (4 atoms): 2 s on 4 vCPUs (Intel Xeon).", "phonopy, phonon density of states from given force constants (4 atoms): 2 s on 4 vCPUs (Intel Xeon).", "phonopy, phonon dispersion from given force constants (4 atoms): 2 s on 4 vCPUs (Intel Xeon).", "Together these used 2.1 vCPU-hours."]}}